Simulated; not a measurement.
{"series": "XPS lines: In on the Al site of amorphous Al₂O₃ in a stack of amorphous Al₂O₃ on amorphous InGaZnO₄, by its depth at interface 1, amorphous InGaZnO₄ under amorphous Al₂O₃", "what_changes": "its depth. The atom with the hole differs too, as each member says", "about": "These values are gathered from the members' own records, and the series may have further members that aren't given here. A pair of members is compared in the methods that have both. The methods disagree on it if two put it in opposite orders, each by more than any stated margin, and it's otherwise too close to tell if one is within that margin. Signs are counted likewise. A percentage is null where the mean size is within the margin. Agreement between methods doesn't show that they're right.", "quantities": [{"quantity": "the change that the defect makes in an atom's O 1s binding energy, in eV, with the defect in charge 0", "methods_and_checks": ["XPS binding energies by ΔSCF in VASP 6.6.1, with plane waves to 420 eV and PAW potentials, in the screened hybrid HSE06, the meta-GGA r²SCAN and the GGA PBEsol, each self-consistent. A binding energy is the total energy with one core electron taken from one atom, less the ground state's, with the atoms held. The valence electrons relax about the hole. The hole is spherical and has no spin, and the other core electrons are frozen, so there are no multiplets, spin–orbit splittings, satellites or widths. The structures were relaxed beforehand in our DFT code's HSE06. The runs have the one k-point (¼, ¼, ¼). The electron leaves the cell, and the hole's periodic images are removed by this study's own solution of Komsa and Pasquarello's model, with the layers' calculated optical permittivities. That leaves a lone hole at its nearest interface, with the thick layer on each side going on for ever, and with any layer of under 8.5 Å between them as it is. No layer has free carriers. The defect has the lowest form that a search found near its site, from starts that were built by rule or proposed by learned potentials. It's named as it was built, and its bonds show what it became. Only a few of the added and near atoms have a hole. Most near ones were picked for a bond to an added atom or for the largest change of their potential in our DFT code, so they aren't typical. Each charge has the spin that a search for lower electronic states found in our DFT code, and keeps it with the hole. Of the charges that stayed at the defect, those given are up to three that HSE06 has lowest as the Fermi level crosses the upper half of the gap of amorphous InGaZnO₄, with the one at its top, and the neutral one of a bare O vacancy. None under −4 was tried, and those over +4 only for some impurities and added protons. The defect's own images are removed by that model too, with static permittivities, and its cell is lined up with the clean stack at the far atoms. Each binding energy is calculated as a difference from the same line in a gas, and put on an absolute scale by the measured O 1s at 539.9 eV in H₂O (as given in Huang, J. Chem. Theory Comput., 20, 7990, 2024). A shift uses no measured value. The valence edge of amorphous InGaZnO₄ is its bulk's, at the layer's middle in the clean stack, in each functional's own bands, and a crystal's includes spin–orbit coupling. Its distance from this cell's last filled level is our DFT code's, with r²SCAN's for PBEsol. A measurement from the Fermi level is higher by that level's height over the edge. Against measurements, this study's HSE06 values (r²SCAN's at metals) were off on average by 0.32 eV (28.4%) in 55 shifts of atoms at interfaces or defects (with the right sign in 50 of the 51 of 0.3 eV or more), 0.33 eV (12.1%) in 16 shifts between layers (with the right sign in 16 of the 16 of 0.3 eV or more) and 0.42 eV (42% of a typical shift of 1 eV) in 38 lines counted from another element's or from a metal's Fermi level. Our marks are 25% with nine right signs in ten for each of the first two groups, and 0.5 eV for the third. By those, the first misses. Without GeO₂'s values, whose miss led us to change Ge's PAW file, the first group was 0.29 eV (26.6%) off, and the first misses. 49 more measured values have no calculated one. A measured peak's assignment to a bonding is itself often inferred, and some were measured on another shell, as Ga's and Ge's 3d. Of the shifts in the first two groups, O's 12 were 0.50 eV (32.1%) off. As a test of the frozen core, HSE06's shifts between gas molecules were set against all-electron ΔSCF in PySCF: O 1s was, on average over 15 shifts, 0.02 eV (1%) off. Each value is one atom's, in one small model, and atoms of one bonding differ by a few tenths of an eV in a glass. The core is frozen but for the hole."], "members": [{"member": "In in place of Al (built at Al182), 1.4 Å into the amorphous Al₂O₃ from interface 1: O215, 2.8 Å from the defect's centre, with bonds to four Al", "note": "With the defect in charge 0, O215 lies 2.5 Å from its own site in the clean stack; 14 bonds beyond the defect's own atoms have formed or broken, so the changes include a rearrangement of the stack.", "HSE06": 0.2, "PBEsol": 0.2}, {"member": "In in place of Al (built at Al182), 1.4 Å into the amorphous Al₂O₃ from interface 1: O62, bonded to the added In, with bonds to two Al and one In", "note": "With the defect in charge 0, O215 lies 2.5 Å from its own site in the clean stack; 14 bonds beyond the defect's own atoms have formed or broken, so the changes include a rearrangement of the stack."}, {"member": "In in place of Al (built at Al189), 5.1 Å into the amorphous Al₂O₃ from interface 1: O213, bonded to the added In, with bonds to three Al and one In", "HSE06": 0.4, "r²SCAN": 0.37, "PBEsol": 0.34}]}]}